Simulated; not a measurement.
{"subject": "a clean grain boundary", "material": "MgO (rock salt)", "boundary": "Σ43 (335)[1-10] symmetric tilt boundary", "method": "Plane-wave PAW DFT in our DFT code, at 0 K, without vibrations or spin–orbit coupling. The cell is a periodic bicrystal of 92 atoms, with two equivalent boundaries about 15 Å apart. r²SCAN relaxed its atoms (to 0.01 eV/Å, from a shaken start in place of the program's test for saddles) and its third vector, with the other two held at r²SCAN's bulk lattice. The boundary's energy is the bicrystal's excess over the perfect crystal, on the same k-points in the plane. The work of separation is the energy to part one boundary into two faces in 2 times its repeat, so it has no plastic work and no larger reconstruction. The faces are as the cut leaves them, and may keep part of the boundary. They may also be rough, or rebuild within that repeat as they relax. r²SCAN relaxed the faces on a coarser mesh, and their energy is on one as fine as the bicrystal's. Wherever its k-points in the plane aren't the bicrystal's, the work counts from a further single point of the bicrystal on them. The values in HSE06 and PBEsol are single points on r²SCAN's structures, scaled evenly to each method's own bulk volume. The bicrystal's mesh has 16 k-points (9 in HSE06), a Gaussian smearing of 0.01 eV is extrapolated to none, and the smooth cutoff's middle is 540 eV in r²SCAN, 510 eV in HSE06 and 510 eV in PBEsol. The search for lower electronic states was on for these energies.", "search": "Potentials only proposed the structures. 345 trials, many with annealing, varied the grains' slide and the boundary's number of atoms, in repeats of up to 2 coincidence cells, at the crystal's own composition. Most ran on the learned potential NEP89, and the learned potential PET-MAD ranked the best. The first two searches, which were independent, ended on the same energy. r²SCAN relaxed 6 candidates, and this is the lowest that ended soundly, or the simplest within 0.003 J/m² plus 0.7% of it. The cut is the weaker in r²SCAN of the two weakest that the potential found in 411 trials, in the boundary's own repeat and a larger one. It tried flat and wavy cuts, and others from annealing which side each atom goes to, on a fitted count of broken bonds.", "lab_check": "Too few measurements could be compared to pass or fail our energies of oxides' boundaries. The mean error of r²SCAN was 0.83 J/m² for 2 loosely measured polycrystals, MgO and Al₂O₃ (45% of their size). Two or three ordered boundaries stood for each.", "our_tests": "These are of samples from all our crystals. Of 62 boundaries searched again, about three times as long and from other seeds, 4 fell by 3 to 5% in energy and no other by over 1%. In 30, grains 1.7 times as thick changed the energy by 1.3% on average (at most 6.5%), and the excess volume by 0.03 Å (10% of its mean). Relaxing 13 again, with no symmetry and the program's own tolerances and test for saddles, left 12 within 0.5%, while one grain of the other transformed. On six, VASP's r²SCAN was within 3% of our DFT code's in the work of separation, and in the energy within 4%, or 0.003 J/m² for a twin of 0.02.", "doubts": ["Its work of separation is an upper bound, as a larger repeat or a further search may find a weaker cut."], "geometry": {"relation": "The upper grain is the lower one turned by 180° about the boundary's normal.", "disorientation_deg": 60.8, "lower_grain's_directions": {"x": "[1-10]", "y": "[55-6]"}, "r²SCAN_lattice_constants_A": [4.204, 4.204, 4.204], "in_series": ["symmetric tilt about [1-10], at 80.6° (the tilt angle, which is 0° on (001))"]}, "boundary_energy_J_m2": {"r²SCAN": 2.504, "HSE06": 2.446, "PBEsol": 2.348}, "work_of_separation_J_m2": {"r²SCAN": 2.21, "HSE06": 1.96, "PBEsol": 2.06}, "agreement": "The methods agree on the sign of the boundary's energy, and span 6% of r²SCAN's value. The methods agree on the sign of the work of separation, and span 11% of r²SCAN's value.", "r²SCAN_plain_faces": {"about": "r²SCAN relaxed the perfect crystal's slab, 14 Å thick or more and in its smallest repeat, at the flat cut on this plane that the potential found weakest. Where the grains' planes differ, it's the mean of their two slabs. Those faces may be polar, and then lie far above the reconstructed ones that a real crystal would have. The work to those faces is the work of that cleaving less the boundary's energy.", "work_of_cleaving_the_perfect_crystal_J_m2": 8.01, "work_of_separation_to_those_faces_J_m2": 5.51}, "r²SCAN_form": {"about": "A bond joins unlike atoms within 2.63 Å, so any between like atoms go uncounted. An atom is disturbed if its nearest shells, of twelve or more atoms, lie, as a root mean square, over a tenth of the shortest bond from their places in either grain. A hole's radius is the distance from its middle to the nearest nucleus. Counts are for one boundary.", "excess_volume_A3_per_A2": 0.58, "repeat_in_coincidence_cells": 1, "repeat's_area_A2": 29.0, "the_boundary's_plane_is": "no mirror or glide plane", "disturbed_atoms_per_nm2": 55.2, "net_bonds_missing_per_nm2": 17.3, "bonds_cut_in_separation_per_nm2": 32.8, "shortest_distances_A": {"bicrystal": {"Mg–Mg": 2.56, "Mg–O": 1.94, "O–O": 2.6}, "bulk": {"Mg–Mg": 2.97, "Mg–O": 2.1, "O–O": 2.97}}, "roomiest_hole's_radius_A": {"bicrystal": 2.07, "bulk": 1.82}}, "r²SCAN_sites": {"about": "The 12 most disturbed of the boundary's unlike sites, and then the bulk's.", "columns": ["element", "height_over_the_boundary_A", "in_each_repeat", "bonds", "shortest_bond_A", "mean_bond_A", "voronoi_volume_A3", "bader_charge_e"], "rows": [["O", 0.6, 1, 5, 2.02, 2.04, 9.9, -1.73], ["Mg", 0.73, 1, 5, 2.03, 2.1, 11.6, 1.74], ["O", -0.79, 1, 5, 2.06, 2.1, 11.6, -1.73], ["Mg", -0.77, 1, 5, 1.98, 2.01, 9.7, 1.72], ["O", 0.73, 1, 5, 2.11, 2.15, 12.1, -1.72], ["Mg", -0.75, 1, 5, 2.11, 2.17, 11.8, 1.74], ["Mg", 1.67, 1, 5, 1.94, 2.02, 10.0, 1.72], ["O", 1.78, 1, 5, 2.0, 2.03, 10.3, -1.73], ["Mg", -1.82, 1, 5, 2.02, 2.05, 10.6, 1.73], ["O", -1.73, 1, 5, 1.97, 2.0, 9.8, -1.72], ["Mg", 1.9, 1, 6, 2.02, 2.13, 9.6, 1.74], ["O", -1.97, 1, 6, 1.98, 2.13, 9.6, -1.75], ["Mg", "bulk", null, 6, 2.1, 2.1, 9.3, 1.74], ["O", "bulk", null, 6, 2.1, 2.1, 9.3, -1.74]]}, "band_edges_eV": {"about": "The bicrystal's levels are of its sampled k-points alone, which can miss their extremes by tenths of an eV, and a level within about 0.05 eV of an edge can't be told from it. The grains' edges are the perfect crystal's, aligned by the potentials at the atoms in their middles, and where the grains differ, the edge nearer to midgap is taken, and their offset alone narrows the cell's gap. A level beyond its edge, or a gap wider than the crystal's, comes from that sampling or the thin grains, and means only that no level was found in the gap there.", "r²SCAN": {"gap": 4.11, "the_perfect_crystal's_gap": 5.69, "highest_filled_level_over_the_valence_edge": 0.19, "lowest_empty_level_over_the_conduction_edge": -1.01, "upper_grain's_edges_over_the_lower's": 0.39}, "HSE06": {"gap": 5.01, "the_perfect_crystal's_gap": 6.55, "highest_filled_level_over_the_valence_edge": 0.16, "lowest_empty_level_over_the_conduction_edge": -0.99, "upper_grain's_edges_over_the_lower's": 0.39}, "PBEsol": {"gap": 3.3, "the_perfect_crystal's_gap": 4.62, "highest_filled_level_over_the_valence_edge": 0.18, "lowest_empty_level_over_the_conduction_edge": -0.8, "upper_grain's_edges_over_the_lower's": 0.35}}, "r²SCAN_other_forms": [{"repeat_in_coincidence_cells": 2, "boundary_energy_J_m2": 2.708, "excess_volume_A3_per_A2": 0.74}, {"repeat_in_coincidence_cells": 2, "boundary_energy_J_m2": 2.931, "excess_volume_A3_per_A2": 1.05}], "r²SCAN_structure": {"about": "The relaxed bicrystal, in Cartesian Å. One boundary lies at z = 15.33, and the other at about 2.", "cell": [[2.973, 0.0, 0.0], [-1.486, 9.746, 0.0], [0.0, 3.004, 30.65]], "atoms": ["O 0.00 2.91 0.80", "Mg 1.49 9.14 0.81", "O 1.49 5.48 0.93", "Mg 1.49 3.08 2.28", "Mg 0.00 5.65 2.30", "O 0.00 9.14 2.32", "O 1.49 6.62 3.26", "Mg 0.00 0.37 3.35", "O 0.00 4.08 3.50", "Mg 0.00 7.76 3.95", "O 1.49 1.63 4.05", "Mg 1.49 5.23 4.66", "O 1.49 8.89 4.96", "Mg 0.00 2.74 5.07", "O 0.00 6.34 5.65", "Mg 0.00 9.98 5.89", "O 1.49 3.84 6.13", "Mg 1.49 7.47 6.54", "O 0.00 1.38 6.76", "Mg 0.00 4.98 7.16", "O 0.00 8.62 7.51", "Mg 1.49 2.51 7.73", "O 1.49 6.12 8.16", "Mg 1.49 9.75 8.43", "O 0.00 3.63 8.70", "Mg 0.00 7.24 9.13", "O 1.49 1.13 9.35", "Mg 1.49 4.76 9.70", "O 1.49 8.37 10.10", "Mg 0.00 2.28 10.31", "O 0.00 5.91 10.73", "Mg 0.00 9.51 10.96", "O 1.49 3.40 11.21", "Mg 1.49 7.01 11.78", "O 1.49 10.60 11.90", "Mg 0.00 4.51 12.20", "O 0.00 8.12 12.81", "Mg 1.49 1.98 12.91", "O 1.49 5.67 13.36", "Mg 1.49 9.37 13.50", "O 0.00 3.13 13.59", "O 0.00 10.35 14.54", "Mg 1.49 4.10 14.56", "Mg 0.00 6.67 14.58", "O 0.00 4.27 15.93", "Mg 1.49 10.35 16.05", "O 1.49 6.84 16.06", "Mg 1.49 3.32 16.99", "O 0.00 9.45 17.10", "Mg 0.00 5.81 17.23", "O 0.00 2.12 17.63", "Mg 1.49 8.24 17.79", "O 1.49 4.68 18.38", "Mg 0.00 10.72 18.65", "O 0.00 7.14 18.84", "Mg 0.00 3.56 19.37", "O 1.49 9.65 19.62", "Mg 1.49 6.05 19.88", "O 1.49 2.41 20.23", "Mg 0.00 8.52 20.50", "O 0.00 4.91 20.89", "Mg 1.49 11.00 21.20", "O 1.49 7.39 21.48", "Mg 1.49 3.78 21.86", "O 0.00 9.89 22.16", "Mg 0.00 6.26 22.47", "O 0.00 2.64 22.80", "Mg 1.49 8.75 23.09", "O 1.49 5.13 23.45", "Mg 0.00 11.25 23.75", "O 0.00 7.62 24.06", "Mg 0.00 4.00 24.42", "O 1.49 10.11 24.71", "Mg 1.49 6.49 25.04", "O 1.49 2.87 25.35", "Mg 0.00 8.97 25.64", "O 0.00 5.36 26.03", "Mg 1.49 11.49 26.31", "O 1.49 7.84 26.61", "Mg 1.49 4.23 27.01", "O 0.00 10.34 27.28", "Mg 0.00 6.70 27.63", "O 0.00 3.10 27.89", "Mg 1.49 9.19 28.14", "O 1.49 5.61 28.67", "Mg 0.00 11.78 28.86", "O 0.00 8.07 29.13", "Mg 0.00 4.51 29.71", "O 1.49 10.63 29.88", "Mg 1.49 6.94 30.28", "O 1.49 3.30 30.41", "Mg 0.00 9.43 30.51"]}, "run_times": ["search for the boundary's low forms, on the learned potential NEP89 (in LAMMPS) and the learned potential PET-MAD, 2 runs: 381 to 384 s each on 16 vCPUs (AMD EPYC, Intel Xeon).", "r²SCAN relaxation of the bulk, in our DFT code (2 atoms): 5 s on 16 vCPUs (AMD EPYC).", "r²SCAN relaxation of one form of the boundary, with single points of it and of the perfect crystal, in our DFT code, 6 runs (92 to 188 atoms): 46 to 367 s each on 16 vCPUs (AMD EPYC, Intel Xeon).", "r²SCAN single points of the bicrystal and the perfect crystal, in our DFT code (92 atoms): 135 s on 16 vCPUs (Intel Xeon).", "search for the weakest cut, on the learned potential PET-MAD, 3 runs (92 to 368 atoms): 82 to 295 s each on 16 vCPUs (AMD EPYC).", "r²SCAN relaxation and single point of the cleaved cell, in our DFT code (92 atoms): 4,013 s on 16 vCPUs (Intel Xeon).", "r²SCAN relaxation and single point of the cleaved cell, in our DFT code, 6 runs (44 to 368 atoms): 18 to 46 s each on one H100.", "search for the weakest cut, which found no neutral one: 21 s on 16 vCPUs (AMD EPYC).", "search for the weakest cut, by annealing on broken bonds and then on the learned potential PET-MAD (184 atoms): 344 s on 16 vCPUs (Intel Xeon).", "r²SCAN single point of the bicrystal, on the k-points of its wider cleaved cell, in our DFT code (92 atoms): 13 s on one H100.", "HSE06 relaxation of the bulk, in our DFT code (2 atoms): 25 s on 16 vCPUs (AMD EPYC).", "HSE06 single points of the bicrystal and the perfect crystal, in our DFT code (92 atoms): 41 s on one H100.", "HSE06 single point of the cleaved cell, in our DFT code (184 atoms): 66 s on one H100.", "HSE06 single point of the bicrystal, on the k-points of its wider cleaved cell, in our DFT code (92 atoms): 34 s on one H100.", "PBEsol relaxation of the bulk, in our DFT code (2 atoms): 5 s on 16 vCPUs (AMD EPYC).", "PBEsol single points of the bicrystal and the perfect crystal, in our DFT code (92 atoms): 11 s on one H100.", "PBEsol single point of the cleaved cell, in our DFT code (184 atoms): 14 s on one H100.", "PBEsol single point of the bicrystal, on the k-points of its wider cleaved cell, in our DFT code (92 atoms): 11 s on one H100.", "r²SCAN single points of the bicrystal and the perfect crystal, in our DFT code, 2 runs (184 to 188 atoms): 14 to 16 s each on one H100.", "search for the perfect crystal's weakest flat cut, on the learned potential PET-MAD (44 atoms): 33 s on 8 vCPUs (AMD EPYC)."]}